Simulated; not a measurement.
{"formula": "AcOI", "space_group": "P4/nmm", "property": "orbital make-up of the electronic states", "method": {"name": "r²SCAN+rVV10, with Löwdin's projections of the states", "program": "our DFT code", "known_error": "In our tests on 61 crystals, our DFT code and VASP agreed within 0.05 eV on a centre and 1 point on a share nine times in ten, but another choice of orbitals often changes a share by 10 to 60% of itself, and typically moves a centre by 0.1 eV, or by 0.3 for an early metal's d and 0.7 for a metal's p."}, "notes": ["Our DFT code projects the states on free atoms' orbitals, made orthogonal by Löwdin's method, and our own script averages over energy, so counts and shares are approximate.", "A shell's centre is the mean energy of the middle 80% of its filled states, over all its element's atoms, and its marks are the means around their 10% and 90% points. Its count includes its share of the bonds, so a formally empty shell has one too.", "What a shell has below the lowest energy that is counted, as in the 2s bands of N, O and F, is left out, so its count can be short.", "Energies are from the valence-band top, and states are counted down to −12 eV. A shell may have gaps between its marks, so its centre is a mean and needn't be a level. Weight in a distant band can pull a mark far out, and the centre too.", "The shares of the highest filled and the lowest empty state are means over any states that are degenerate with them. Those within 0.3 eV can differ, since a flatter band nearby can outweigh that state.", "The rest of the states lies in shells that aren't named, such as most elements' outer s, or in no orbital, as between the atoms. Most metals' empty p shells aren't projected on, so their neighbours' counts and shares take in part of that weight.", "The d shell of Ac is wide enough to take in part of the neighbours' states, so its weight in the filled states can be too high.", "The f shell of Ac is empty in the free atom, so its count is mixed in from other states, and its weight in the filled states depends much on the projection.", "r²SCAN puts the empty f levels of Ac too low, so their share of the lowest empty states can be too high.", "These states are calculated without spin–orbit coupling, which would split I 5p.", "The remaining notes are on the crystal's structure and ground state.", "The gap in r²SCAN+rVV10 is typically 20 to 30% too narrow, by our tests.", "With spin–orbit coupling a gap in r²SCAN+rVV10 is usually too narrow, so it needn't be nearer the real one than the gap without."], "structure": {"origin_choice": 2, "cell": {"a": 4.304, "c": 9.017}, "sites": [["Ac", "2c", 0.25, 0.25, 0.1374], ["O", "2a", 0.75, 0.25, 0], ["I", "2c", 0.25, 0.25, 0.6569]], "relaxed_in": "r²SCAN+rVV10", "starting_structure": "a calculated one from the Alexandria database"}, "values": {"filled_shells": {"Ac 6d": {"electrons_per_atom": 1.3, "centre_eV": -2.15, "lower_mark_eV": -6.0, "upper_mark_eV": -1.1}, "Ac 5f": {"electrons_per_atom": 0.5, "centre_eV": -1.59, "lower_mark_eV": -6.4, "upper_mark_eV": -0.5}, "O 2p": {"electrons_per_atom": 4.6, "centre_eV": -1.77, "lower_mark_eV": -2.7, "upper_mark_eV": -0.7}, "I 5p": {"electrons_per_atom": 5.2, "centre_eV": -1.17, "lower_mark_eV": -2.5, "upper_mark_eV": -0.4}}, "shares_within_0.3_eV_of_the_valence_band_top_percent": {"I 5p": 77, "O 2p": 17, "Ac 5f": 2, "Ac 6d": 1, "the rest": 3}, "shares_within_0.3_eV_of_the_conduction_band_bottom_percent": {"Ac 6d": 55, "Ac 5f": 17, "O 2p": 3, "I 5p": 1, "the rest": 25}, "shares_of_the_highest_filled_state_percent": {"I 5p": 77, "O 2p": 19, "Ac 5f": 1, "Ac 6d": 1, "the rest": 2}, "shares_of_the_lowest_empty_state_percent": {"Ac 6d": 59, "Ac 5f": 24, "the rest": 17}}, "ground_state": {"method": "r²SCAN+rVV10", "program": "our DFT code", "energy_above_hull_meV_per_atom": 0, "magnetic_order": "none"}, "run_times": {"this_property": ["Our DFT code, r²SCAN+rVV10 single point with density of states (6 atoms, 108 k-points, 1,014-point k-mesh for the density of states): 13 s on 16 vCPUs (Intel Xeon)."]}}